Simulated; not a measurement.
{"step": "CH3CH2CH2* → CH3CH2CH* + H*", "face": "Ir(211)", "about": "Part of a network of reactions for the thermal atomic layer deposition of Ir on itself. The slab was cut from the crystal at rev-vdW-DF2's lattice (a = 3.859 Å), and is 8.5 Å thick, with its lowest 50% of atoms held. It has (111) terraces three atoms wide, between (100) steps. In rev-vdW-DF2's tests of this slab with Cl, CO and an adatom, a finer k-mesh than the energies' moved an energy of adsorption by up to 0.008 eV (0.4%), a wider cell (where the site was the same) by 0.009 eV (0.5%), and more held layers by 0.02 eV (1.2%), where the percentages are of those energies' mean size.", "method": "Plane-wave PAW DFT in our DFT code. rev-vdW-DF2 made the structures and vibrations, from starts that learned potentials proposed, and r²SCAN+rVV10, optB88-vdW and RPBE are single points on those structures. optB88-vdW is close kin to rev-vdW-DF2, so their agreement shows little, and RPBE has no dispersion, so it binds large fragments too weakly. A star marks what is adsorbed. Each fragment is alone in its cell on a clean face, where a film that grows is crowded and rough. Energies are electronic, with no zero-point energy unless they say so. The slab is Ir72, with its lowest 36 atoms held, in a cell of 1.09 nm² by 27.5 Å, with a dipole correction. Its k-mesh is 2×2 shifted for structures and 3×3 shifted for energies, which are extrapolated from a Gaussian smearing of 0.2 eV. Each energy had a search for lower electronic states. rev-vdW-DF2's also tested for a magnet, and the other methods have spin only where it found one. Wavenumbers are with the slab held still, so by the reduced mass the stretch of a bond to one of its atoms is too low, by up to about half where that atom is much the lighter. Reactants and products are each at their lowest found, and apart, from runs that aren't among those timed here. Atoms count as bonded within 1.22 times the sum of their covalent radii plus 0.1 Å, and hollows of different stacking aren't told apart.", "search": "The learned potential PET-MAD began 18 scans and 40 guesses with the bonds half made, and refined the lowest, which it also tried at 24 other places. Another learned potential climbed from 32 copies of the lowest tops. DFT tried 4 of the lowest paths, and a lower one may exist. Moves between sites and conformers are taken to be faster than the step. One calculator jumped between all these structures, which is the likely cause of any warning on its trajectory's energy.", "known_errors": ["Against 15 barriers of small molecules on Ru, Rh, Ir and NiAl, derived from measurements (three are those of functionals that match molecular beams, one of them RPBE), the mean absolute error was 0.41 eV (46% of the mean size) in rev-vdW-DF2, 0.50 (55%) in r²SCAN+rVV10, 0.35 (39%) in optB88-vdW and 0.16 (18%) in RPBE. On average rev-vdW-DF2 put the 7 from the gas 0.56 eV (77%) too low, the 5 splittings on the surface 0.29 eV (31%) too low and the 3 recombinations 0.28 eV (22%) too high. In rev-vdW-DF2, 29 differences between them of over 0.2 eV (0.87 on average) were 58% off, and 86% had the right sign. So rev-vdW-DF2 missed our pass mark (0.2 eV and 25%, with differences under 50% off and 85% right in sign). RPBE met it. Trends between faces are barely tested. No measured case had a halogen, a precursor or a large ligand, or was on Mo or a silicide.", "A random 162 steps were searched again on PET-MAD alone, about three times as hard and from another seed. In rev-vdW-DF2 its top was over 0.1 eV lower (about 14% of a typical barrier) in 24, and that much higher in 11. Only 10 of the lower ones were converged saddles that lead to the products, and those were at most 0.5 eV lower.", "As a test of the program alone, VASP made r²SCAN+rVV10 single points on the same structures for 1099 steps of smaller fragments without spin. Its barriers differed from our DFT code's by a mean 0.004 eV (0.6% of their mean size), and by at most 0.03."], "outcome": "The top is a saddle that was converged on DFT's forces, with a negative curvature along its mode. DFT relaxations from its two sides gave the structures before and after it. Those could stop at 0.05 eV/Å, so either may be a shelf and no true minimum.", "top_above_the_reactants_eV": {"rev-vdW-DF2": 0.11, "r²SCAN+rVV10": 0.1, "optB88-vdW": 0.12, "RPBE": 0.12, "range": "0.02 eV, 18% of their mean size (0.02 eV without RPBE)"}, "reaction_energy_eV": {"rev-vdW-DF2": -0.51, "r²SCAN+rVV10": -0.54, "optB88-vdW": -0.5, "RPBE": -0.5, "range": "0.04 eV, 8% of their mean size (0.04 eV without RPBE)", "signs": "agree"}, "rates": {"about": "By transition-state theory, at kT/h over the highest in free energy of the top and the two sides, with no tunnelling, diffusion or count of equivalent paths. Where two fragments meet, a constant is per site, and is to be multiplied by both coverages. The adsorbate's atoms vibrate harmonically on a rigid slab, with imaginary modes and those under 50 cm⁻¹ raised to that, which understates the entropy of what is loosely bound.", "°C": [200, 300, 400], "forward": {"rev-vdW-DF2_zero_point_change_to_the_top_eV": -0.09, "rev-vdW-DF2_prefactor_over_the_top_at_300_°C_per_s": "1.1e+13", "log10_rate_constant_per_s": {"rev-vdW-DF2": [12.8, 12.9, 13.0], "r²SCAN+rVV10": [12.8, 12.9, 13.0], "optB88-vdW": [12.6, 12.7, 12.8], "RPBE": [12.6, 12.8, 12.9], "range": [0.2, 0.2, 0.2], "range_without_RPBE": [0.2, 0.2, 0.2]}}, "backward": {"rev-vdW-DF2_zero_point_change_to_the_top_eV": 0.0, "rev-vdW-DF2_prefactor_over_the_top_at_300_°C_per_s": "1.2e+13", "log10_rate_constant_per_s": {"rev-vdW-DF2": [6.4, 7.6, 8.5], "r²SCAN+rVV10": [6.2, 7.4, 8.3], "optB88-vdW": [6.4, 7.6, 8.4], "RPBE": [6.4, 7.6, 8.5], "range": [0.2, 0.2, 0.2], "range_without_RPBE": [0.2, 0.2, 0.2]}}}, "in_rev-vdW-DF2": {"apart": {"CH3CH2CH2*": "C to 2 Ir; H to 1 Ir", "CH3CH2CH*": "C to 2 Ir", "H*": "H to 2 Ir"}, "along_the_path": {"before": {"eV_against_the_top_on_the_structures_mesh": -0.11, "parting_C1–H2_Å": 1.21, "bonded": "C to 2 Ir; H to 1 Ir"}, "top": {"eV_against_the_top_on_the_structures_mesh": 0.0, "parting_C1–H2_Å": 1.55, "bonded": "C to 2 Ir; H to 1 Ir"}, "after": {"eV_against_the_top_on_the_structures_mesh": -0.61, "parting_C1–H2_Å": 2.84, "bonded": "C to 2 Ir; H to 2 Ir"}}, "at_the_top": {"bonds_to_the_slab_Å": {"C1–Ir(s)": [2.07, 2.22], "H2–Ir(s)": [1.66]}, "own_bonds_Å": {"C1–C4": 1.52, "C4–C7": 1.53}, "bader_charge_e": -0.12, "bader_charges_e": {"C1": -0.24, "C4": 0.06, "C7": 0.02}, "work_function_eV": {"clean": 5.53, "with_it": 5.05}, "d_band_centre_of_the_bonded_atoms_when_clean_eV": -1.9, "largest_move_of_a_slab_atom_Å": 0.09, "wavenumbers_cm-1": "729i 47 81 102 188 216 272 369 499 525 765 879 939 1005 1040 1059 1185 1248 1289 1353 1414 1434 1441 1955 2904 2917 2930 2948 2996 3009", "structure_Å": "C1 0.00 0.00 1.67; H2 0.98 -1.20 1.74; H3 -0.64 -0.52 2.40; C4 0.84 1.10 2.31; H5 1.55 1.50 1.58; H6 1.44 0.65 3.13; C7 -0.04 2.22 2.88; H8 -0.78 1.84 3.59; H9 -0.58 2.74 2.07; H10 0.59 2.96 3.39; Ir(s) 0.92 -1.26 0.09; Ir(s) -1.20 0.42 0.04"}}, "run_times": ["a search for a fragment's poses with the learned potential PET-MAD (82 atoms): 427 s on 16 vCPUs (Intel Xeon).", "a search for a step's saddles with the learned potential PET-MAD (82 atoms): 1,444 s on 16 vCPUs (AMD EPYC).", "rev-vdW-DF2 search for a saddle and its ends in our DFT code, with the learned potential PET-MAD choosing the steps, 2 runs (82 atoms): 466 to 2,147 s each on 16 vCPUs (AMD EPYC, Intel Xeon).", "rev-vdW-DF2 relaxation of a slab in our DFT code (72 atoms): 37 s on 16 vCPUs (AMD EPYC).", "rev-vdW-DF2 single point on a slab in our DFT code, with a search for lower electronic states, 3 runs (72 to 82 atoms): 43 to 546 s each on 16 vCPUs (AMD EPYC).", "r²SCAN+rVV10 single point on a slab in our DFT code, with a search for lower electronic states, 2 runs (72 to 82 atoms): 302 to 661 s each on 16 vCPUs (AMD EPYC, Intel Xeon).", "optB88-vdW single point on a slab in our DFT code, with a search for lower electronic states, 2 runs (72 to 82 atoms): 66 to 76 s each on 16 vCPUs (AMD EPYC).", "RPBE single point on a slab in our DFT code, with a search for lower electronic states, 2 runs (72 to 82 atoms): 53 to 90 s each on 16 vCPUs (AMD EPYC).", "searches for saddles and their ends with a learned potential, and not DFT (82 atoms): 10 s on one shared H100.", "rev-vdW-DF2 force constants of an adsorbate by finite differences in our DFT code, 2 runs (82 atoms): 564 to 704 s each on 16 vCPUs (AMD EPYC, Intel Xeon)."]}